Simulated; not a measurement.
{"material": "amorphous Mg₂Y₂O₅ on 4H-SiC", "family": "amorphous insulators on GaN and silicon carbide", "design": {"channel": "4H-SiC", "host": "Y", "guest": "Mg", "share": 0.5, "nitrogen": 0}, "what": "one cell of amorphous Mg₂Y₂O₅", "formula": "Mg24Y24O60", "method": "Quenched from the melt with the learned potential PET-MAD, which also gave the vibrations, and relaxed with its cell in r²SCAN (our DFT code). The gap with vibrations is from one snapshot, so its difference from the gap at rest is noisy. A gap is at Γ. It passes over one filled level for every 20 anions, and up to as many empty ones that are spread over fewer than ten atoms. The optical permittivity is from r²SCAN in VASP.", "check_against_measurements": {"summary": "Barriers for holes were compared with 18 photoemission values from three groups, mostly of simple oxides on GaN. A change of insulator within one group's values was 0.63 eV off, against 1.03 eV for predicting no change, but among the metal oxides alone it was hardly better than predicting no change. Barriers for electrons failed the same check (1.6 eV off, no better than no change), and oxynitrides, the interface's own dipole and the other properties are unchecked.", "properties": {"barrier for holes": {"bar": "missed, with an error in a change of 0.63 eV, where 0.5 was allowed and predicting no change gives 1.03", "least_change_taken_as_resolved": "0.65 eV"}}, "failed": {"barrier for electrons": "an error in a change of 1.63 eV, against a bar of 0.50 and 1.60 for predicting no change"}}, "known_limit": "Against 12 measured cases on GaN and SiC, ten of this method's conduction edges were within about 0.8 eV, as often high as low. MgO's was about 3 eV too low, and that of an oxide of Al and Ti 1.5 eV too high. So a change in the barrier for electrons between insulators was no better than predicting none.", "caveats": ["By our own rule, a cell is partly crystallised if its cations' strongest Bragg peak is over half a perfect crystal's. Glassy ones have 0.15 to 0.4 of it, and some lie between.", "The hybrid's gaps of these glasses can miss those of real films by about 2 eV either way. Silica's is 9.9 eV against a measured 8.9 (Afanas'ev and Stesmans, 2000), and MgO's barriers on GaN are 2.3 eV for holes and 0.1 for electrons, against a measured 1.2 and 2.8 (Supardan and colleagues, 2019)."], "quench_ps": 14.1, "partly_crystallised": false, "density_g_cm3": 4.134, "optical_permittivity_zz": 3.398, "gap_ev": {"r2scan": 4.045, "hse06": 4.994, "dielectric_dependent_pbe0": 6.123, "dielectric_dependent_pbe0_with_vibrations": 5.782}, "cations": {"Mg": {"anions_around": 4.208, "median_bond_angstrom": 1.999}, "Y": {"anions_around": 6.083, "median_bond_angstrom": 2.284}}, "largest_force_left_ev_angstrom": 0.018, "structure_from_learned_potential": {"lattice_angstrom": [[11.367, 0.0, 0.0], [0.0, 11.367, 0.0], [0.0, 0.0, 11.367]], "sites_fractional": [["O", 0.6501, 0.63, 0.0154], ["O", 0.2314, 0.7851, 0.249], ["Mg", 0.9898, 0.3857, 0.5646], ["O", 0.4584, 0.8304, 0.144], ["O", 0.7147, 0.6645, 0.2627], ["Y", 0.3885, 0.0482, 0.9056], ["O", 0.9616, 0.6118, 0.3785], ["Y", 0.6457, 0.476, 0.1305], ["O", 0.7173, 0.4283, 0.313], ["Mg", 0.2794, 0.1283, 0.6682], ["O", 0.0502, 0.3276, 0.4129], ["Y", 0.7981, 0.2221, 0.7277], ["O", 0.611, 0.6815, 0.7419], ["Y", 0.5323, 0.563, 0.8696], ["O", 0.4552, 0.974, 0.3546], ["Y", 0.8072, 0.9787, 0.2423], ["O", 0.1931, 0.5327, 0.5828], ["Y", 0.5975, 0.5761, 0.4021], ["Y", 0.2374, 0.1926, 0.157], ["O", 0.4867, 0.5086, 0.2349], ["O", 0.3855, 0.4474, 0.7788], ["O", 0.5572, 0.9483, 0.8698], ["Y", 0.0483, 0.666, 0.5499], ["Mg", 0.4861, 0.0035, 0.1837], ["Y", 0.2808, 0.7913, 0.0557], ["Mg", 0.0693, 0.1393, 0.5361], ["O", 0.9272, 0.9028, 0.8655], ["Y", 0.1153, 0.2851, 0.8397], ["Y", 0.1387, 0.9514, 0.3459], ["O", 0.9871, 0.0617, 0.4025], ["Mg", 0.1143, 0.4012, 0.275], ["Mg", 0.5753, 0.8948, 0.4556], ["Y", 0.0593, 0.6938, 0.2236], ["Mg", 0.6242, 0.2838, 0.9281], ["Mg", 0.9914, 0.0281, 0.7629], ["O", 0.8994, 0.0924, 0.6359], ["O", 0.3988, 0.4766, 0.4684], ["O", 0.7106, 0.3042, 0.0796], ["O", 0.0262, 0.1294, 0.9033], ["Mg", 0.6192, 0.7561, 0.1339], ["O", 0.2796, 0.3406, 0.285], ["O", 0.5306, 0.2318, 0.3394], ["Y", 0.2299, 0.8704, 0.7003], ["Mg", 0.8257, 0.7466, 0.386], ["O", 0.9127, 0.3399, 0.8527], ["O", 0.242, 0.9127, 0.9156], ["O", 0.8544, 0.6513, 0.8234], ["Mg", 0.886, 0.9727, 0.5111], ["Mg", 0.6512, 0.2043, 0.2091], ["O", 0.118, 0.7163, 0.7406], ["Mg", 0.38, 0.3139, 0.9014], ["O", 0.3655, 0.7192, 0.7152], ["O", 0.3741, 0.2308, 0.565], ["Mg", 0.4407, 0.3759, 0.3348], ["O", 0.1621, 0.0169, 0.1665], ["O", 0.7485, 0.9019, 0.4239], ["O", 0.9581, 0.8429, 0.3008], ["O", 0.0544, 0.769, 0.048], ["Y", 0.337, 0.4825, 0.1094], ["Mg", 0.9671, 0.7711, 0.7748], ["O", 0.6505, 0.4123, 0.7939], ["Y", 0.0446, 0.965, 0.0157], ["O", 0.9265, 0.8212, 0.6058], ["O", 0.5038, 0.206, 0.8304], ["Y", 0.7011, 0.279, 0.4496], ["O", 0.9493, 0.53, 0.6454], ["Mg", 0.4016, 0.126, 0.4213], ["Mg", 0.3918, 0.8165, 0.3063], ["O", 0.2054, 0.7901, 0.5081], ["Y", 0.2394, 0.5794, 0.8002], ["Y", 0.7503, 0.5139, 0.653], ["O", 0.5986, 0.9125, 0.6248], ["O", 0.4846, 0.7367, 0.4267], ["Mg", 0.0498, 0.4616, 0.0589], ["O", 0.2488, 0.3338, 0.019], ["Mg", 0.5587, 0.0601, 0.715], ["Mg", 0.499, 0.8311, 0.746], ["O", 0.7883, 0.1735, 0.312], ["Mg", 0.951, 0.5064, 0.8148], ["O", 0.9187, 0.0673, 0.1203], ["Mg", 0.688, 0.9933, 0.9801], ["O", 0.1338, 0.0291, 0.6599], ["O", 0.7528, 0.8559, 0.0804], ["O", 0.0253, 0.3054, 0.1571], ["O", 0.6436, 0.048, 0.1452], ["Y", 0.3439, 0.6509, 0.5346], ["O", 0.2256, 0.1107, 0.4187], ["O", 0.6353, 0.1872, 0.619], ["Y", 0.8807, 0.2223, 0.0178], ["O", 0.615, 0.4374, 0.5404], ["O", 0.2765, 0.1899, 0.8282], ["O", 0.4995, 0.4096, 0.0028], ["O", 0.7374, 0.6597, 0.5187], ["Y", 0.7379, 0.7931, 0.6556], ["O", 0.0997, 0.4833, 0.8931], ["O", 0.3855, 0.9906, 0.7073], ["Mg", 0.9589, 0.2047, 0.301], ["O", 0.1157, 0.2817, 0.6401], ["O", 0.9106, 0.5586, 0.1181], ["Mg", 0.8462, 0.5337, 0.2791], ["O", 0.3403, 0.6254, 0.9716], ["O", 0.7437, 0.1434, 0.8987], ["O", 0.3921, 0.1113, 0.0892], ["Y", 0.8482, 0.7098, 0.0061], ["O", 0.8287, 0.3429, 0.5805], ["Y", 0.2413, 0.3571, 0.5013], ["Y", 0.5055, 0.3345, 0.6648], ["O", 0.1588, 0.5317, 0.1745]]}, "structure_after_r2scan": {"lattice_angstrom": [[11.629, -0.144, -0.31], [-0.144, 11.429, -0.008], [-0.31, -0.008, 11.122]], "sites_fractional": [["O", 0.6227, 0.6207, 0.0375], ["O", 0.229, 0.7985, 0.2473], ["Mg", 0.9851, 0.3837, 0.5547], ["O", 0.4575, 0.8252, 0.1565], ["O", 0.7091, 0.68, 0.2809], ["Y", 0.3938, 0.0479, 0.9041], ["O", 0.9554, 0.6455, 0.3691], ["Y", 0.6198, 0.4612, 0.1412], ["O", 0.7221, 0.4427, 0.3172], ["Mg", 0.2829, 0.128, 0.6686], ["O", 0.0485, 0.328, 0.4049], ["Y", 0.8054, 0.2052, 0.7237], ["O", 0.6501, 0.7033, 0.807], ["Y", 0.5152, 0.5663, 0.8709], ["O", 0.4785, 0.9705, 0.3693], ["Y", 0.8021, 0.9732, 0.2353], ["O", 0.1929, 0.5352, 0.5832], ["Y", 0.5995, 0.5824, 0.4094], ["Y", 0.2619, 0.1784, 0.1681], ["O", 0.476, 0.5054, 0.248], ["O", 0.3764, 0.4413, 0.7719], ["O", 0.5515, 0.9545, 0.8725], ["Y", 0.0527, 0.6752, 0.5527], ["Mg", 0.4926, 0.9933, 0.1937], ["Y", 0.282, 0.7913, 0.0497], ["Mg", 0.0496, 0.1379, 0.5564], ["O", 0.9203, 0.8817, 0.8435], ["Y", 0.1139, 0.2726, 0.8584], ["Y", 0.1393, 0.96, 0.3244], ["O", 0.9969, 0.0639, 0.4018], ["Mg", 0.1087, 0.397, 0.261], ["Mg", 0.5932, 0.8861, 0.4711], ["Y", 0.0535, 0.7035, 0.2059], ["Mg", 0.6177, 0.2881, 0.9171], ["Mg", 0.0046, 0.0084, 0.7611], ["O", 0.9059, 0.0799, 0.6363], ["O", 0.3996, 0.4658, 0.4926], ["O", 0.6986, 0.3015, 0.0784], ["O", 0.0061, 0.12, 0.9002], ["Mg", 0.6122, 0.7579, 0.149], ["O", 0.2708, 0.3524, 0.2873], ["O", 0.5287, 0.2394, 0.3327], ["Y", 0.2512, 0.8692, 0.6939], ["Mg", 0.8201, 0.7459, 0.4222], ["O", 0.9073, 0.3419, 0.8484], ["O", 0.274, 0.8989, 0.8944], ["O", 0.8803, 0.6379, 0.8231], ["Mg", 0.8849, 0.9757, 0.4997], ["Mg", 0.6472, 0.1953, 0.2066], ["O", 0.1287, 0.72, 0.7426], ["Mg", 0.3741, 0.3112, 0.8977], ["O", 0.3947, 0.7059, 0.7234], ["O", 0.3618, 0.2285, 0.5553], ["Mg", 0.4306, 0.3748, 0.3491], ["O", 0.154, 0.026, 0.1382], ["O", 0.7517, 0.9044, 0.4093], ["O", 0.9741, 0.8751, 0.224], ["O", 0.0832, 0.7724, 0.0214], ["Y", 0.3212, 0.4792, 0.1123], ["Mg", 0.0183, 0.7455, 0.859], ["O", 0.6351, 0.4279, 0.7982], ["Y", 0.0065, 0.9628, 0.0373], ["O", 0.9235, 0.819, 0.5639], ["O", 0.4935, 0.2103, 0.8225], ["Y", 0.6994, 0.2862, 0.4469], ["O", 0.9517, 0.5294, 0.629], ["Mg", 0.4196, 0.1202, 0.4241], ["Mg", 0.3898, 0.822, 0.3203], ["O", 0.2183, 0.7822, 0.5099], ["Y", 0.2391, 0.571, 0.7952], ["Y", 0.7559, 0.5088, 0.6629], ["O", 0.6332, 0.9082, 0.6448], ["O", 0.4854, 0.7332, 0.4381], ["Mg", 0.0245, 0.4795, 0.0512], ["O", 0.2494, 0.3221, 0.0214], ["Mg", 0.5621, 0.0603, 0.716], ["Mg", 0.5306, 0.8239, 0.7577], ["O", 0.7826, 0.1728, 0.3214], ["Mg", 0.9657, 0.4961, 0.798], ["O", 0.9061, 0.0922, 0.1324], ["Mg", 0.6783, 0.9976, 0.9802], ["O", 0.1406, 0.0224, 0.6545], ["O", 0.7462, 0.8539, 0.0672], ["O", 0.9969, 0.3286, 0.142], ["O", 0.6417, 0.0397, 0.1455], ["Y", 0.3491, 0.6444, 0.5387], ["O", 0.2643, 0.0997, 0.3502], ["O", 0.6323, 0.1904, 0.6174], ["Y", 0.868, 0.2356, 0.0155], ["O", 0.62, 0.4385, 0.541], ["O", 0.268, 0.1813, 0.8316], ["O", 0.4842, 0.4093, 0.0032], ["O", 0.7292, 0.6644, 0.5494], ["Y", 0.7844, 0.8007, 0.6964], ["O", 0.1043, 0.4807, 0.8934], ["O", 0.3944, 0.9991, 0.6881], ["Mg", 0.9479, 0.2024, 0.2924], ["O", 0.1066, 0.2829, 0.6451], ["O", 0.8994, 0.5845, 0.1063], ["Mg", 0.8368, 0.5603, 0.2692], ["O", 0.336, 0.6207, 0.9721], ["O", 0.7301, 0.1452, 0.891], ["O", 0.4041, 0.0997, 0.0933], ["Y", 0.7847, 0.6915, 0.9774], ["O", 0.8302, 0.3362, 0.5857], ["Y", 0.2325, 0.3616, 0.5064], ["Y", 0.5007, 0.339, 0.6563], ["O", 0.147, 0.5376, 0.1685]]}, "run_times": ["r²SCAN and HSE06 on the channel's crystal in our DFT code (8 atoms): 8 s on 16 vCPUs (Intel Xeon).", "melt, quench and vibrations of the glass with PET-MAD, 6 runs (108 atoms): 1,428 to 1,977 s each on 4 vCPUs (AMD EPYC).", "r²SCAN relaxation of the glass in our DFT code, 6 runs (108 atoms): 84 to 479 s each on 16 vCPUs (AMD EPYC, Intel Xeon).", "levels of the glass in our DFT code, once with HSE06 and twice with dielectric-dependent PBE0, 6 runs (108 atoms): 195 to 563 s each on 16 vCPUs (AMD EPYC, Intel Xeon).", "melt and quench of the insulator on the channel with PET-MAD, 10 runs (279 atoms): 1,160 to 1,906 s each on 16 vCPUs (AMD EPYC).", "r²SCAN relaxation of the stack in our DFT code, 10 runs (375 atoms): 198 to 315 s each on 16 vCPUs (AMD EPYC, Intel Xeon)."]}